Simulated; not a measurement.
{"formula": "LiNbO3", "space_group": "R3c", "property": "a dopant's or impurity's charge states, levels and formation energy", "of": {"defect": "Ba on Li's site"}, "series": ["Guests on Li's site in LiNbO3 (R3c)", "Ba on Li's site in different crystals"], "results": {"r²SCAN": {"method": {"name": "r²SCAN supercell at one k-point, searched from several starting structures in PBEsol, corrected for its size, and set against HSE06's band edges, with the energies of the states that are stable or nearly so from a larger supercell of 190 atoms", "program": "VASP 6.6.1 for the supercells and the alignment of the band edges, and our DFT code for the host's permittivities, gap in HSE06 and competing phases, with our own scripts for the search, the relaxations and the size correction", "known_error": "As it's run here, 16 levels of single donors were 0.12 eV from measured ones on average, or 39% of their mean depth. It gave no value for 4 more, which may be the harder ones. The tests of the method as it's run here weren't blind: the calculation, and our rules for which values count, were refined after results on those cases had been seen, though nothing was fitted to them. With earlier builds and no larger supercell, a blind test missed our pass mark on 20 donors, whose depths were 0.15 eV from measured ones on average (75% of the mean depth). Formation energies were checked only for 8 interstitial 3d metals in Si, and were 0.43 eV (16%) from measured ones on average, and mostly too low.", "formation_energies": "They are VASP's, all lowered by 0.32 eV, which is our DFT code's difference from it on single points at a charge of +1, each with its own elements. That is because VASP's PAW files here are lighter. At a charge of 0 the shifted energy still lies about 0.12 eV below our DFT code's. The codes' difference can change with the guest's valence and bonds, so at another charge most of that shift may not apply."}, "values": {"host_band_gap_in_HSE06_eV": 5.03, "stable_charges": [1, 0], "further_charges_may_be_stable": true, "transition_levels": [{"charges": "+1/0", "above_valence_band_eV": null, "below_conduction_band_eV": null}], "formation_energy_with_fermi_level_at_valence_band_top_eV": {"+1": -0.94, "0": null}, "formation_energy_with_fermi_level_in_mid_gap_eV": 1.57, "growth_for_these_energies": {"favours_the_defect": "most", "chemical_potentials_from_elements_at_0_K_eV": {"Ba": -3.59, "Li": -1.75}, "in_equilibrium_with": ["solid LiNbO₂ from the Materials Project", "solid Li₃NbO₄ from the Materials Project", "solid BaNb₂O₆ from the Materials Project"]}, "unpaired_electrons": {"+1": 0, "0": 1}}, "bader_charges": {"method": "Bader's partition of r²SCAN's density in our DFT code, on VASP's structures and spins, in units of e. They are usually much smaller than formal charges.", "by_the_cell's_charge": {"+1": {"guest": 1.51, "atom_that_it_replaces": 0.91, "nearest_neighbours": [{"element": "O", "count": 9, "mean_charge": -1.25, "in_the_perfect_crystal": -1.26}]}}}, "second_code": {"method": "Our DFT code repeated the stable states in r²SCAN as single points on VASP's structures and spins, with its own PAW files and its own energies of the elements. It then searched each for a lower electronic state, with the spin free and the atoms held. The structures, the band edges, any change in a larger supercell and any hydrogen-like estimate are taken from the first calculation, so those aren't checked. For a localised carrier only the closed shell at its structure was repeated, since its energy is taken from that.", "formation_energy_from_the_elements_in_mid_gap": {"dft_eV": -0.27}, "search_by_charge": {"+1": "It found no state more than 0.05 eV lower."}}}, "HSE06": {"method": {"name": "HSE06 supercell at one k-point, with the atoms relaxed from where r²SCAN left them after a search in PBEsol, and corrected for its size, with r²SCAN's changes of energy in a larger supercell of 190 atoms", "program": "Our DFT code, after the semilocal runs in VASP 6.6.1, with our own scripts for the search, the relaxations and the size correction", "known_error": "As it's run here, 19 levels of single donors were 0.10 eV from measured ones on average, or 32% of their mean depth. It gave no value for 1 more, which may be the harder ones. The tests of the method as it's run here weren't blind: the calculation, and our rules for which values count, were refined after results on those cases had been seen, though nothing was fitted to them. With an earlier build of VASP, no larger supercell and the atoms held, a blind test missed our pass mark on 20 donors, whose depths were 0.13 eV from measured ones on average (59% of the mean depth)."}, "values": {"host_band_gap_eV": 5.13, "stable_charges": [1, 0], "further_charges_may_be_stable": true, "transition_levels": [{"charges": "+1/0", "above_valence_band_eV": 4.54, "below_conduction_band_eV": 0.59}]}}, "DD-RSH-CAM": {"method": {"name": "DD-RSH-CAM supercell at one k-point, with the atoms relaxed from where r²SCAN left them after a search in PBEsol, and corrected for its size, with r²SCAN's changes of energy in a larger supercell of 190 atoms", "program": "Our DFT code, after the semilocal runs in VASP 6.6.1, with our own scripts for the search, the relaxations and the size correction", "known_error": "As it's run here, 20 levels of single donors were 0.15 eV from measured ones on average, or 50% of their mean depth, and mostly too deep. The tests of the method as it's run here weren't blind: the calculation, and our rules for which values count, were refined after results on those cases had been seen, though nothing was fitted to them. With an earlier build of VASP, no larger supercell and the atoms held, a blind test missed our pass mark on 17 donors, whose depths were 0.19 eV from measured ones on average (79% of the mean depth)."}, "values": {"host_band_gap_eV": 6.19, "stable_charges": [1, 0], "further_charges_may_be_stable": true, "transition_levels": [{"charges": "+1/0", "above_valence_band_eV": 5.21, "below_conduction_band_eV": 0.99}]}}}, "formation_energy_from_the_elements_in_mid_gap": {"about": "The guest comes from its element at 0 K, and any atom that it replaces returns to its own, so no compound limits their chemical potentials. The Fermi level is in the middle of HSE06's gap, and each method has its own lowest charge there. The elements have r²SCAN's structures and magnetic orders in each method, but for weak moments and moves worth under 0.05 eV, and any change that r²SCAN found in a larger supercell is added in each. Unless it's noted otherwise, the r²SCAN and rev-vdW-DF2 values are VASP's, shifted by our DFT code's difference from it on single points in r²SCAN. The HSE06 value comes from the same code and supercells as its levels, with no dispersion forces. The rev-vdW-DF2 value comes from single points in VASP on r²SCAN's structures and spins, at each charge within 0.5 eV of the lowest in r²SCAN. HSE06's and rev-vdW-DF2's formation energies haven't been checked against measurements. The shift of VASP's values is 0.32 eV downwards.", "r²SCAN": {"program": "VASP, shifted towards our DFT code", "charge": 1, "energy_eV": -0.27}, "HSE06": {"program": "our DFT code", "charge": 1, "energy_eV": -0.24, "by_charge_with_fermi_level_at_valence_band_top_eV": {"+1": -2.81, "0": 1.73}}, "rev-vdW-DF2": {"program": "VASP, shifted towards our DFT code", "charge": 1, "energy_eV": -0.33}, "agreement": {"on_the_sign": "they agree", "spread_eV": 0.09, "spread_as_percent_of_the_mean_size": 32}}, "explaining_quantities": {"about": "These are for the first supercell, and the charges that came out stable, except those whose energy is only an estimate. Each functional relaxes from the last one's structure, and stops once it's predicted to gain under 8 meV more (16 in r²SCAN, after its first step), so distances may be a few hundredths of an Å off its own minimum, or still the last one's. One k-point can split bonds that should be equal, by as much as 6% for a soft centre in a narrow gap, and so a splitting of that size doesn't show a real distortion. A guest's move off its site may be false too. Orbitals are Kohn–Sham ones at the supercell's one k-point, which misses the band edges, and count from that functional's own valence-band top with no correction for the cell's charge, so they aren't transition levels. The nearest atoms needn't all be bonded.", "host_band_edges_on_r²SCAN's_structure_with_the_mean_potentials_aligned": {"r²SCAN": {"valence_band_top_eV": 0.0, "conduction_band_bottom_eV": 3.94}, "HSE06": {"valence_band_top_eV": -0.71, "conduction_band_bottom_eV": 4.32}}, "host_static_permittivity_in_r²SCAN_principal_values": [24.3, 39.6, 39.6], "r²SCAN": {"moments_and_shares": "within VASP's atomic spheres", "nearest_atoms_of_the_replaced_atom_Å": {"O": [2.03, 2.03, 2.03, 2.23, 2.23, 2.23]}, "by_charge": {"+1": {"nearest_atoms_Å": {"O": [2.38, 2.38, 2.38, 2.69, 2.69, 2.7, 2.88, 2.88, 2.89]}, "guest_off_its_site_Å": 0.58, "largest_move_of_a_host_atom_Å": 0.49, "the_cell's_moment_μB": 0, "highest_filled_orbital": {"eV": 0.34, "percent_on_the_guest": 6}, "lowest_empty_orbital": {"eV": 3.8, "percent_on_the_guest": 0}}, "0": {"is_settled": false, "nearest_atoms_Å": {"O": [2.37, 2.37, 2.37, 2.67, 2.7, 2.7, 2.88, 2.89, 2.94]}, "guest_off_its_site_Å": 0.55, "largest_move_of_a_host_atom_Å": 0.53, "percent_of_the_trapped_carrier_on_the_guest": 0}}}, "HSE06": {"moments_and_shares": "Hirshfeld's and Voronoi's, in our DFT code", "nearest_atoms_of_the_replaced_atom_Å": {"O": [2.06, 2.06, 2.06, 2.24, 2.25, 2.25]}, "by_charge": {"+1": {"nearest_atoms_Å": {"O": [2.38, 2.38, 2.38, 2.68, 2.68, 2.69, 2.88, 2.88, 2.89]}, "guest_off_its_site_Å": 0.54, "largest_move_of_a_host_atom_Å": 0.44, "the_cell's_moment_μB": 0, "highest_filled_orbital": {"eV": 0.27, "percent_on_the_guest": 5}, "lowest_empty_orbital": {"eV": 5.09, "percent_on_the_guest": 0}}, "0": {"nearest_atoms_Å": {"O": [2.39, 2.39, 2.4, 2.69, 2.69, 2.71, 2.81, 2.85, 2.89]}, "guest_off_its_site_Å": 0.56, "largest_move_of_a_host_atom_Å": 0.48, "the_cell's_moment_μB": 1, "moment_on_the_guest_μB": 0.01, "highest_filled_orbital": {"eV": 4.22, "percent_on_the_guest": 0}, "lowest_empty_orbital": {"eV": 5.01, "percent_on_the_guest": 0}}}}, "DD-RSH-CAM": {"moments_and_shares": "Hirshfeld's and Voronoi's, in our DFT code", "nearest_atoms_of_the_replaced_atom_Å": {"O": [2.08, 2.08, 2.08, 2.25, 2.26, 2.26]}, "by_charge": {"+1": {"nearest_atoms_Å": {"O": [2.38, 2.38, 2.38, 2.67, 2.68, 2.69, 2.88, 2.88, 2.89]}, "guest_off_its_site_Å": 0.53, "largest_move_of_a_host_atom_Å": 0.42, "the_cell's_moment_μB": 0, "highest_filled_orbital": {"eV": 0.26, "percent_on_the_guest": 6}, "lowest_empty_orbital": {"eV": 6.17, "percent_on_the_guest": 0}}, "0": {"nearest_atoms_Å": {"O": [2.38, 2.39, 2.39, 2.68, 2.71, 2.72, 2.84, 2.87, 2.9]}, "guest_off_its_site_Å": 0.57, "largest_move_of_a_host_atom_Å": 0.48, "the_cell's_moment_μB": 1, "moment_on_the_guest_μB": 0.02, "highest_filled_orbital": {"eV": 3.97, "percent_on_the_guest": 1}, "lowest_empty_orbital": {"eV": 6.2, "percent_on_the_guest": 0}}}}}, "structure": {"host": {"relaxed_in": "r²SCAN", "relaxed_by": "our DFT code", "cell": {"a": 5.138, "c": 13.884}, "sites": [["Li", "6a", 0, 0, 0], ["Nb", "6a", 0, 0, 0.2181], ["O", "18b", 0.0448, 0.3435, 0.2812]], "starting_structure": "a measured one from the Crystallography Open Database"}, "defect_in_r²SCAN": {"supercell_vectors_Å": [[-5.138, -8.899, 0.0], [-10.275, 0.0, 0.0], [-5.138, -2.966, -9.256]], "the_16_nearest_atoms_from_the_guest_by_charge_Å": {"+1": [["O", 2.36, 0.09, -0.23], ["O", -1.27, 2.0, -0.23], ["O", -1.13, -2.09, -0.22], ["O", 1.0, 1.27, 2.15], ["O", 0.59, -1.51, 2.15], ["O", -1.62, 0.23, 2.15], ["O", 0.63, 1.51, -2.37], ["O", 0.98, -1.31, -2.37], ["O", -1.64, -0.21, -2.38], ["O", 1.56, -2.74, -0.12], ["O", 1.58, 2.73, -0.11], ["O", -3.17, 0.02, -0.12], ["Nb", 2.72, -1.58, -1.09], ["Nb", -0.01, 3.16, -1.09], ["Nb", -2.75, -1.57, -1.09], ["Nb", 2.7, 1.51, 1.3]], "0, not settled": [["O", 2.35, 0.05, -0.26], ["O", -1.06, -2.11, -0.25], ["O", -1.24, 2.0, -0.3], ["O", 1.04, 1.23, 2.13], ["O", -1.56, 0.16, 2.2], ["O", 0.65, -1.56, 2.11], ["O", -1.59, -0.24, -2.39], ["O", 0.67, 1.46, -2.4], ["O", 1.02, -1.35, -2.4], ["O", -3.13, -0.03, -0.16], ["O", 1.63, 2.7, -0.14], ["O", 1.6, -2.8, -0.15], ["Nb", -2.59, 1.57, 1.22], ["Nb", 0.07, 3.12, -1.16], ["Nb", -2.69, -1.62, -1.13], ["Nb", 2.73, 1.47, 1.27]]}}}, "notes": {"on all the methods": ["Charges from +1 to −1 were calculated, in a supercell of 80 atoms whose images lie 10.3 Å apart. There, at one mean-value k-point, away from Γ, VASP relaxed 28 defect structures with PBEsol, and then, with r²SCAN, the best at each charge that the defect held. A relaxation stops, often at its first step in the second functional, once it is predicted to gain under 4 meV more in the first or 8 meV in the second (16 after its first step), and that gain is counted. One that runs out of steps may have up to 50 meV left. The size correction (after Kumagai and Oba) uses a static permittivity of 24 to 40 by axis. Of the structures in PBEsol, 16 began from random distortions, at charges of +1 and 0, and five of these came to no usable end. Where PBEsol left other forms near the best there, the lowest few were relaxed in r²SCAN too. That stage found no clearly lower state that is counted.", "At a charge of −1 the extra electrons spread widely from each of the search's usual starting structures that settled in PBEsol, whose conduction band lies too low. So four distorted starting structures were relaxed again at a k-point where that band lies 0.20 eV higher. None gave a settled structure with those electrons localised in the gap. A DX centre isn't ruled out.", "Only the nearest neighbours are listed, so longer bonds may be left out.", "Every value leaves out spin–orbit coupling, which in r²SCAN narrows the host's gap by 0.04 eV (1%).", "The host was relaxed with its symmetry kept. On a coarser k-mesh that both codes took, VASP's gap with the supercell's PAW files differs from our DFT code's in HSE06 by −0.108 eV (−2.2%), and in DD-RSH-CAM by −0.125 eV (−2.1%). The conduction-band bottom is set by our DFT code's gap, so depths below it from VASP's cells would change by as much against VASP's own.", "DD-RSH-CAM's share of exact exchange comes from the electronic permittivity in r²SCAN, and wasn't made self-consistent. Fitted to the screening in the random-phase approximation on r²SCAN's bands, its inverse range is 1.40 Å⁻¹.", "The search can still miss a lower structure. In 91 settled defects of a random sample, twelve further random starting structures at each charge that they held lowered the least energy at some Fermi level by over 0.1 eV in 11, in r²SCAN's first supercell. The median of those falls was 0.4 eV (17% of the gap), and the largest 1.9 eV. Counting unstable charges too, 27 of 424 states fell by over 0.1 eV. This record's values include no such further random structures.", "To scale any error here, 0.1 eV is 2% of this crystal's gap in HSE06. The tests and other runs of ours that the methods' notes cite mostly used earlier builds of the programs."], "on r²SCAN": ["Aligned by the mean electrostatic potential, HSE06's valence-band top lies 0.71 eV below r²SCAN's, and its conduction-band bottom 0.38 eV above r²SCAN's, whose gap is 3.94 eV with the supercell's settings. Unless it is said below, a deep level stays put while those edges move, so its depth changes by that edge's shift.", "With r²SCAN, VASP also relaxed the states that are stable or nearly so in a larger supercell, of 190 atoms whose images lie 13.7 Å apart, and corrected them likewise. That changed their energies by −0.15 eV at +1, −0.18 eV at 0 and −0.23 eV at 0 with the electron trapped. The results include those changes, while the structures and the relaxation that follows a capture are the first cell's. Any other charge takes the change of the nearest one that was repeated without a trapped carrier. Not all of that is settled. A still larger cell might move the formation energy by up to as much again, either way.", "It isn't known whether the defect can turn negative.", "At a charge of +1, it has 9 O at 2.38 to 2.89 Å, where Li had 6 O at 2.05 to 2.24 Å, and lies 0.6 Å off the site. At a charge of 0 the defect has the localised electron. 47% of its orbital is on one Nb, with 18% in all on two more Nb nearby. The first Nb's 6 bonds to O, of 1.89 to 2.19 Å, change by between −0.04 and +0.09 Å.", "The following capture's numbers are only for information, and aren't settled, since the energy of one of its two charges isn't. At a charge of 0 the defect can capture a hole from the valence-band top, which frees 4.46 eV. The atoms then move, by 1.8 amu^½ Å in mass-weighted distance, and give 0.66 eV to phonons, so the emission peaks at 3.80 eV. Of that relaxation, 0.30 eV is the correction for the cell's size, mostly for the ions' polarisation beyond it. The motion and its forces are only those within the cell. By the forces that set off that motion, the phonons' mean energy is 80 meV, and so the Huang–Rhys factor is 8.2. That makes the band 0.54 eV wide at half its height in the cold, and 0.57 eV at 300 K. The two states' parabolas cross 5.5 eV up, which is the classical barrier to capture without light. Any error in HSE06's gap passes into these energies.", "At a charge of 0 the electron is loosely trapped. In our tests such ones came out up to 1.1 eV deeper than in HSE06, so that charge's energy and levels aren't settled.", "These numbers aren't settled, and are only for information. With the Fermi level at the valence-band top, the formation energy came out at 3.51 eV at a charge of 0. A localised carrier's energy is from an orbital of the distorted cell without it, and moves with its band edge from r²SCAN to HSE06. Counted from the valence-band top, the runs put the level (+1/0) at 4.46 eV.", "O₂ is taken as no richer than at 1000 K and 1 bar, and all else is at 0 K. With the Fermi level less than 0.94 eV above the valence-band top its energy is below zero, so it would form until it had pushed the Fermi level back.", "The supercell's shape and volume were held, and the strain around this Ba reaches its images, so the formation energies may be too high or too low.", "In such a compound of Nb, HSE06's gap may be too wide as well as too narrow, and the levels' depths err with it. The edges' error also passes into the formation energies of charged states, and of those with a shallow or localised carrier.", "The chemical potentials rest on energies at 0 K in r²SCAN, by our DFT code, of the elements, the host and any competing phases, each relaxed within its symmetry and searched for lower magnetic states in small cells. Those phases were picked from lists of known and predicted crystals by earlier calculations and learned potentials' estimates, so one may have been missed. Unmeasured cells that seem to be only the host with a little of the guest weren't counted."], "on HSE06": ["Our DFT code then relaxed the perfect cell and three of the defect's structures in HSE06, on the same lattice. The perfect cell's atoms moved by up to 0.06 Å, which gained 0.96 eV, and the defect's structures were given the same moves beforehand. The valence-band top and the gap of 5.13 eV are HSE06's by our DFT code for the crystal's own cell, whose atoms were relaxed likewise, but on a k-mesh and with its symmetry kept. That widened the gap by 0.10 eV.", "At each structure's end our DFT code searched for a lower electronic state, with the net spin free. The atoms were held in that search, so it can miss a state that is lower only once they have moved. For the states that count it found none more than 0.03 eV lower.", "With r²SCAN, VASP also relaxed the states that are stable or nearly so in a larger supercell, of 190 atoms whose images lie 13.7 Å apart, and corrected them likewise. That changed their energies by −0.15 eV at +1 and −0.23 eV at 0. HSE06 wasn't run in that cell, and its energies at those charges are given the same changes. Any other charge takes the change of the nearest one that was repeated without a trapped carrier. Where its own electron is spread and not trapped, that state takes the change of the one without it.", "No negative state was found to be stable in the gap (but no starting structure put a second electron into the first one's distortion).", "Counting from the valence-band top, the study from r²SCAN's energies, in HSE06's gap of 5.03 eV on r²SCAN's structure, has (+1/0) at 4.46 eV. That study's energy at a charge of 0 isn't plain r²SCAN's, whose self-interaction tends to spread a carrier. The trapped electron's energy is taken from its orbital, as calculated in the same structure without that carrier. Not all of that study's levels are settled.", "At a charge of +1, it has 9 O at 2.38 to 2.89 Å, where Li had 6 O at 2.09 to 2.26 Å, and lies 0.5 Å off the site. At a charge of 0, with one unpaired electron and 61% of the atoms' spin on four Nb, it has 9 O at 2.39 to 2.89 Å, where Li had 6 O at 2.09 to 2.26 Å, and lies 0.6 Å off the site.", "The defect's own relaxation in HSE06 gained 0.11 eV at +1 and 0.11 eV at 0. With self-interaction taken out, the study in r²SCAN traps an electron 0.57 eV from the conduction-band bottom, at a charge of 0. Methods can differ by half an eV or more on such a carrier, even on one structure.", "Of that relaxation, 0.23 eV is the correction for the cell's size, mostly for the ions' polarisation beyond it. The motion and its forces are only those within the cell. By the forces that set off that motion, the phonons' mean energy is 56 meV, and so the Huang–Rhys factor is 9.2. That makes the band 0.40 eV wide at half its height in the cold, and 0.45 eV at 300 K. The two states' parabolas cross 8.0 eV up, which is the classical barrier to capture without light. Any error in HSE06's gap passes into these energies. Stiff modes rule the phonons' mean energy, so the Huang–Rhys factor is a lower bound. This hybrid's light, as it's calculated here, wasn't checked against measurement.", "In such a compound of Nb, HSE06's gap may be too wide as well as too narrow, and the levels' depths err with it."], "on DD-RSH-CAM": ["Our DFT code then relaxed the perfect cell and three of the defect's structures in DD-RSH-CAM, on the same lattice. The perfect cell's atoms moved by up to 0.08 Å, which gained 1.75 eV, and the defect's structures were given the same moves beforehand. The valence-band top and the gap of 6.19 eV are DD-RSH-CAM's by our DFT code for the crystal's own cell, whose atoms were relaxed likewise, but on a k-mesh and with its symmetry kept. That widened the gap by 0.16 eV. DD-RSH-CAM's share of exact exchange falls from 100% at short range to 20% at long range, which is the inverse of the crystal's electronic permittivity, and is half way between at 0.3 Å. Where a band edge is made of d levels whose shell isn't full, DD-RSH-CAM's gap can be far too wide: by 1 to 3 eV in the monoxides from MnO to NiO (Liu et al., 2020, J. Phys.: Condens. Matter 32, 015502). In our tests it is 0.7 eV too wide in TiO₂, whose shell is empty, and in LiCoO₂, whose cobalt has no moment, it is 6.5 eV where HSE06 gives 4.2.", "At each structure's end our DFT code searched for a lower electronic state, with the net spin free. The atoms were held in that search, so it can miss a state that is lower only once they have moved. For the states that count it found none more than 0.03 eV lower.", "With r²SCAN, VASP also relaxed the states that are stable or nearly so in a larger supercell, of 190 atoms whose images lie 13.7 Å apart, and corrected them likewise. That changed their energies by −0.15 eV at +1 and −0.23 eV at 0. DD-RSH-CAM wasn't run in that cell, and its energies at those charges are given the same changes. Any other charge takes the change of the nearest one that was repeated without a trapped carrier. Where its own electron is spread and not trapped, that state takes the change of the one without it.", "No negative state was found to be stable in the gap (but no starting structure put a second electron into the first one's distortion).", "Counting from the valence-band top, the study from r²SCAN's energies, in HSE06's gap of 5.0 eV, has (+1/0) at 4.46 eV. That puts (+1/0) 0.57 eV below HSE06's conduction-band bottom. That study's energy at a charge of 0 isn't plain r²SCAN's, whose self-interaction tends to spread a carrier. The trapped electron's energy is taken from its orbital, as calculated in the same structure without that carrier. Not all of that study's levels are settled.", "At a charge of +1, it has 9 O at 2.38 to 2.89 Å, where Li had 6 O at 2.10 to 2.27 Å, and lies 0.5 Å off the site. At a charge of 0, with one unpaired electron and 65% of the atoms' spin on one Nb, it has 8 O at 2.38 to 2.87 Å, where Li had 6 O at 2.10 to 2.27 Å, and lies 0.6 Å off the site.", "The defect's own relaxation in DD-RSH-CAM gained 0.19 eV at +1 and 0.29 eV at 0. With self-interaction taken out, the study in r²SCAN traps an electron 0.57 eV from the conduction-band bottom, at a charge of 0. Methods can differ by half an eV or more on such a carrier, even on one structure.", "Of that relaxation, 0.28 eV is the correction for the cell's size, mostly for the ions' polarisation beyond it. The motion and its forces are only those within the cell. By the forces that set off that motion, the phonons' mean energy is 89 meV, and so the Huang–Rhys factor is 12. That makes the band 0.72 eV wide at half its height in the cold, and 0.74 eV at 300 K. The two states' parabolas cross 4.1 eV up, which is the classical barrier to capture without light. Any error in DD-RSH-CAM's gap passes into these energies. Stiff modes rule the phonons' mean energy, so the Huang–Rhys factor is a lower bound. This hybrid's light, as it's calculated here, wasn't checked against measurement."]}, "run_times": ["HSE06 single point, with a search for lower states, in our DFT code, 2 runs (80 atoms): 342 to 359 s each on 8 vCPUs (AMD EPYC, Intel Xeon).", "HSE06 relaxation, with a search for lower states, in our DFT code, 4 runs (80 atoms): 281 to 2,424 s each on 8 vCPUs (AMD EPYC, Intel Xeon).", "HSE06 band edges of the host in our DFT code (10 atoms): 14 s on 16 vCPUs (AMD EPYC).", "HSE06 relaxation of the host's own cell in our DFT code (10 atoms): 31 s on 8 vCPUs (AMD EPYC).", "HSE06 band edges of the host in our DFT code (10 atoms): 104 s on 8 vCPUs (Intel Xeon).", "DD-RSH-CAM single point, with a search for lower states, in our DFT code, 2 runs (80 atoms): 189 to 384 s each on 8 vCPUs (AMD EPYC).", "DD-RSH-CAM relaxation, with a search for lower states, in our DFT code, 4 runs (80 atoms): 386 to 5,856 s each on 8 vCPUs (AMD EPYC, Intel Xeon).", "DD-RSH-CAM band edges of the host in our DFT code (10 atoms): 30 s on 16 vCPUs (AMD EPYC).", "DD-RSH-CAM relaxation of the host's own cell in our DFT code (10 atoms): 57 s on 8 vCPUs (AMD EPYC).", "DD-RSH-CAM band edges of the host in our DFT code (10 atoms): 84 s on 8 vCPUs (Intel Xeon).", "HSE06 single point of a reference in our DFT code, 2 runs (1 atoms): 10 to 19 s each on 8 vCPUs (AMD EPYC).", "r²SCAN single point, with a search for lower states, in our DFT code, 3 runs (80 atoms): 29 to 76 s each on 8 vCPUs (AMD EPYC, Intel Xeon).", "r²SCAN single point of a reference in our DFT code, 2 runs (1 atoms): 2 to 3 s each on 8 vCPUs (AMD EPYC)."]}